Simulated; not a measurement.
{"film": "amorphous In–Ga–Zn oxide (In:Ga:Zn = 1:3:2)", "defect": "one H in an oxygen vacancy", "method": "Plane-wave PAW DFT in VASP 6.6.1, with the potentials In_d, Ga_d_GW, Zn, O and H, at 450 eV, in a periodic amorphous cell of about 72 metal atoms, made self-consistent at the one k-point (¼, ¼, ¼). Each run begins with a rough one in PBEsol, which in a charged cell gives a BRMIX warning, as it starts from neutral atoms. Every run is a single point at a structure that r²SCAN relaxed in our DFT code, in a cell that a learned potential had quenched. A defect's structure is a minimum from a search about one site. It needn't be the lowest there, nor its charge the stable one. The cell has one defect for about 100 O, and a uniform background cancels any charge. Its O are matched to the perfect film's by the least movement, which also names any vacant site, and a distance from the defect is from the nearest of that site and its H. r²SCAN and LAK are meta-GGAs, and HSE06 is a screened hybrid. A shift is a core electron's binding energy, as XPS sees it, less its element's mean in the perfect cell. An initial-state shift has no hole, and is that of the depth of r²SCAN's 1s level, for the metals too. A shift with the hole comes from the cost in total energy of taking an electron from one atom's O 1s, In 3d, Ga 2p or Zn 2p shell and out of the cell, while the valence electrons relax, without spin, and the atoms and the other core electrons are held. That cost less the 1s level's depth is set against its mean over eight O, or two atoms of that metal, drawn at random from the perfect cell, and the difference is added to the initial-state shift. A defect's cell is aligned with the perfect one on the levels of the half of the atoms that lie furthest from the defect. The atoms described are any hydroxyl's O, the nearest metal to any H on metal and, where electrons are trapped, the nearby metal or pair of metals whose spheres gain most s electrons in r²SCAN. Beside an H, those must also match the metals that hold the electrons in our DFT code. If that leaves no O or no metal, the most changed one is added, which is that within 4 Å whose 1s level the defect moves most, up or down. In, Ga and Zn count as bonded to O within 2.65, 2.35 and 2.5 Å, and to H within 2.45, 2.2 and 2.25, and H to O within 1.3.", "film's_making": "The film is modelled by 8 cubic, periodic and stoichiometric cells of 168 atoms, with no surface and no hydrogen of their own. A learned potential cooled each from a melt, at 10 K/ps from 1,900 to 700 K, at no pressure. r²SCAN relaxed the cells to zero pressure, though a cube keeps a shear stress of about 1 GPa, and aged them: it put a vacancy (neutral, and +2) or a proton at each O, or a hydride beside each metal atom, relaxed, undid that and relaxed again, and kept any form that was over 0.04 eV lower with no O–O or metal–metal bond. A wider search can still find lower ones. A sputtered or ALD film isn't made so, and its structure may differ.", "known_errors": "An initial-state shift can have the wrong sign beside a defect: in our first 450 or so defects, r²SCAN's hole added 0.4 to 1.0 eV at a hydroxyl, and took 0.3 to 1.0 eV from a metal with trapped electrons, 0.2 ± 0.1 from a hydride's metal and 0.1 ± 0.2 from an O beside a vacancy. Beside a charged defect that was alone, with no free carriers, the shifts would be roughly 0.2 eV higher for each positive charge and lower for each negative one, which can be 100% of them, and that isn't added. The few drawn atoms leave the zero of the shifts with a hole unsure by about 0.04 eV, or 8% of a shift of 0.5 eV. In five defects' cells, a cutoff of 600 eV or four k-points moved r²SCAN's shifts by at most 0.01 eV, or 2% of their mean size. Between gases, such shifts were within about 5% of those of PySCF with all electrons, though each metal had only two or three gases. No larger cell was tried, and no second code has repeated a film.", "lab_check": "Against hydroxyls' measured O 1s shifts in eight crystalline hydroxides and oxyhydroxides, r²SCAN's were 14% (0.16 eV) off on average, mostly too small, which passes our bar of 25%. LAK's and HSE06's were 12% off. In amorphous InGaZnO₄, ZnGa₂O₄ and ZnAl₂O₄, seven separations of O 1s from a metal's line, less the same in that metal's own oxide, were 92% (0.23 eV) off in r²SCAN, which misses that bar, though the sources themselves scatter by 0.1 to 0.3 eV. The shifts of metal–metal bonds in GaSe and InSe had the right sign and were 33% too small, but are too few for a test. No shift at a vacancy or a hydride was checked.", "series": "XPS shifts: single H atoms in oxygen vacancies in amorphous In–Ga–Zn oxide (In:Ga:Zn = 1:3:2)", "cell": {"name": "cell 2, site 142", "atoms_with_no_defect": "In12 Ga36 Zn24 O96", "side_Å": 12.81, "film's_density_g/cm³": 5.48}, "charge": "−1", "hydrogen_is": "H on metal", "metals_about_the_vacant_site_in_the_perfect_film": "InGa2", "atoms_within_4_Å_of_the_defect_or_described_below,_by_their_numbers_in_this_cell,_xyz_in_Å": "the vacant site: 0.41 1.33 1.07; H 167: 0.00 0.00 0.00; Ga 22: 1.77 1.72 1.63; Ga 42: -0.38 0.76 2.41; Zn 67: -1.31 -1.03 0.06; In 11: 0.16 0.94 -1.55; O 75: -1.99 0.33 1.52; O 141: 0.10 -2.39 0.81; O 155: 2.78 0.65 0.49; O 128: -1.51 -0.21 -2.22; O 89: 1.88 -0.27 -1.98; O 98: -0.89 2.05 3.72; O 143: 2.88 3.14 0.92; O 136: 1.12 2.83 -1.52; O 81: 2.31 1.96 3.42; O 109: -1.87 2.30 -1.01; O 79: -0.19 -0.83 3.39; O 105: 0.65 4.53 1.48; Zn 65: 1.80 -2.12 -1.89; Ga 16: 0.66 -2.24 2.59; In 1: -3.04 2.02 0.79; In 8: -0.79 4.08 2.95; O 164: -2.98 -1.95 0.09; Ga 12: 3.37 -1.02 0.81; O 90: 2.38 -1.59 2.26; Zn 68: 2.15 4.17 -0.50; O 82: 0.22 -2.43 -2.98; Zn 70: 2.31 4.27 2.85; O 159: -2.58 3.69 2.04; Ga 47: 0.22 -3.98 -0.09", "about_this_form": ["Its H is bonded as at charge +1, and metals nearby trap the two further electrons. Except in Ga-rich films with no In, such forms nearly always lie over their site's form at +1 in HSE06, even with the Fermi level at the conduction edge."], "atoms": [{"line": "O 1s of atom 128", "is": "the most changed O within 4 Å", "neighbours_(and_how_many_O_each_metal_has)": "Ga at 1.91 Å (4 O), In at 2.14 Å (5 O), In at 2.14 Å (5 O), Zn at 2.43 Å (4 O)", "from_the_defect_Å": 2.69, "in_the_perfect_film": "Ga at 2.00 Å (4 O), Zn at 2.03 Å (4 O), In at 2.21 Å (5 O), In at 2.24 Å (5 O)", "moved_from_there_Å": 0.38, "initial-state_shift_in_r²SCAN_eV": -0.38, "of_which_the_change_from_the_perfect_film_eV": -0.85, "shift_with_the_hole_eV": {"r²SCAN": -0.63, "LAK": -0.63, "HSE06": -0.64}}, {"line": "Zn 2p of atom 67", "is": "the nearest metal to an H on metal", "neighbours": "O at 1.90, 2.09, 2.11 and 2.43 Å; H at 1.67 Å; nearest metal In at 2.94 Å", "from_the_defect_Å": 1.67, "in_the_perfect_film": "O at 1.89, 2.03, 2.04 and 2.08 Å; nearest metal Ga at 3.02 Å", "moved_from_there_Å": 0.3, "initial-state_shift_in_r²SCAN_eV": 0.49, "of_which_the_change_from_the_perfect_film_eV": -0.02, "shift_with_the_hole_eV": {"r²SCAN": 0.09, "LAK": 0.06, "HSE06": 0.1}}, {"line": "Ga 2p of atom 22", "is": "a metal with a share of the trapped electrons", "neighbours": "O at 1.87, 1.89 and 1.94 Å; nearest metal Ga at 2.48 Å", "from_the_defect_Å": 1.52, "in_the_perfect_film": "O at 1.83, 1.83, 1.85 and 1.86 Å; nearest metal Zn at 2.95 Å", "moved_from_there_Å": 0.42, "s_electrons_gained_in_r²SCAN": 0.09, "initial-state_shift_in_r²SCAN_eV": 0.01, "of_which_the_change_from_the_perfect_film_eV": -0.01, "shift_with_the_hole_eV": {"r²SCAN": -0.41, "LAK": -0.45, "HSE06": -0.45}}, {"line": "Ga 2p of atom 42", "is": "a metal with a share of the trapped electrons", "neighbours": "O at 1.88, 1.89 and 1.90 Å; nearest metal Ga at 2.48 Å", "from_the_defect_Å": 1.66, "in_the_perfect_film": "O at 1.82, 1.85, 1.86 and 1.86 Å; nearest metal Ga at 3.10 Å", "moved_from_there_Å": 0.29, "s_electrons_gained_in_r²SCAN": 0.09, "initial-state_shift_in_r²SCAN_eV": 0.1, "of_which_the_change_from_the_perfect_film_eV": -0.2, "shift_with_the_hole_eV": {"r²SCAN": -0.3, "LAK": -0.34, "HSE06": -0.35}}], "other_atoms_within_4_Å": {"columns": "the atom (and its neighbours), its distance from the defect in Å, its initial-state shift in r²SCAN, and the change in that from the perfect film, in eV", "rows": ["In 11 (5 O and 1 H, was 5 O) 1.82 0.03 -0.27", "O 75 (InGaZn2) 2.52 0.16 -0.41", "O 141 (Ga2Zn) 2.52 0.13 -0.53", "O 155 (InGa2) 2.54 -0.10 0.00", "O 89 (InZn2) 2.74 -0.97 -0.36", "O 98 (InGa2Zn) 3.05 0.26 -0.41", "O 143 (InGaZn2, was InGaZn) 3.06 -0.27 -0.15", "O 136 (InGaZn) 3.07 -0.18 0.08", "O 81 (Ga2Zn2, was Ga2Zn) 3.09 -0.26 -0.36", "O 109 (In3Zn) 3.13 -0.49 -0.38", "O 79 (InGa2) 3.23 -0.06 -0.30", "O 105 (InGaZn) 3.24 -0.10 -0.23", "Zn 65 (4 O) 3.36 0.42 -0.09", "Ga 16 (4 O) 3.49 -0.10 -0.24", "In 1 (6 O) 3.53 -0.24 -0.18", "In 8 (5 O) 3.54 -0.09 -0.20", "O 164 (GaZn2) 3.56 -0.29 0.08", "Ga 12 (4 O) 3.61 0.24 -0.06", "O 90 (Ga3) 3.65 0.14 -0.19", "Zn 68 (4 O) 3.67 0.00 0.06", "O 82 (Ga2Zn) 3.86 -0.47 -0.23", "Zn 70 (6 O, was 4 O) 3.93 0.41 -0.13", "O 159 (In2Ga) 3.93 -0.25 -0.11", "Ga 47 (4 O) 3.98 0.14 -0.19"]}, "initial-state_shifts_in_r²SCAN_of_the_cell's_95_O": {"mean_change_from_the_perfect_film_of_the_16_within_4_Å_eV": -0.27, "greatest_eV": {"here": 1.0, "at_the_same_sites_in_the_perfect_film": 1.16}, "number_over_+0.8_eV": {"here": 1, "at_the_same_sites_in_the_perfect_film": 2}}, "rough_addition_to_the_shifts_beside_the_defect_if_it_were_alone,_with_no_background_or_free_carriers,_as_a_point_charge_in_the_film's_calculated_static_permittivity_eV": -0.23, "mean_seconds_for_one_hole_on_16_vCPUs,_with_the_last_two_starting_from_r²SCAN's_orbitals": {"the start in PBEsol": 285, "r²SCAN": 556, "LAK": 550, "HSE06": 3198}, "run_times": ["r²SCAN ground state, with core levels and field gradients, in VASP, 2 runs (168 atoms): 544 to 660 s each on 16 vCPUs (AMD EPYC, Intel Xeon).", "single points with a core hole in r²SCAN, then LAK, then HSE06, in VASP, 4 runs (168 atoms): 3,764 to 5,839 s each on 16 vCPUs (AMD EPYC, Intel Xeon).", "LAK ground state, with core levels and field gradients, in VASP (168 atoms): 640 s on 16 vCPUs (Intel Xeon).", "HSE06 ground state, with core levels and field gradients, in VASP (168 atoms): 2,794 s on 16 vCPUs (Intel Xeon)."]}